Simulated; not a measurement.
{"formula": "Cs2GdYO4", "space_group": "P-3m1", "property": "electric field gradients and quadrupole couplings", "method": {"name": "r²SCAN", "program": "dft", "known_error": "In our tests on 74 crystals, none a known magnet or with a U, 83 quadrupole couplings lay typically 10% from the measured ones, but small ones can be far off, and in four salts with nearly degenerate d orbitals Fe's Mössbauer splittings were mostly 1.6 to 3 times too large."}, "notes": ["The gradients are for atoms at rest. Vzz is the tensor's principal value of largest size. A coupling is the size of eQVzz/h, for the isotope's tabulated quadrupole moment Q (Stone, IAEA, INDC(NDS)-0833, 2021). A site's number counts its element's sites in the structure's order.", "Spin–orbit coupling is left out, which can move the gradients at and beside Gd. In our tests it moved some heavy elements' by next to nothing, and Bi's in Bi₂Se₃ by over half.", "The gradient at Gd is less sure than the known error says: in our tests on three metals, Gd's was 0.4 to 1.6 times the measured one.", "The gradients are those of the magnetic state, whose order, uneven filling of the orbitals or slight distortion can give a site a gradient or an asymmetry that the structure's symmetry forbids. Where it makes a site's atoms differ, the largest is given. An NQR line leaves out the hyperfine field of that order, which would split it.", "The remaining notes are on the crystal's structure and ground state.", "The gap in r²SCAN is typically 20 to 30% too narrow, by our tests.", "r²SCAN can choose the wrong magnetic order, or give one to a crystal that really has none."], "values": {"sites": {"Cs": {"Vzz_1e21_V_per_m2": -24.2, "asymmetry": 0.0, "isotope": "133Cs", "quadrupole_coupling_size_MHz": 2.0, "highest_NQR_line_MHz": 0.429}, "Gd": {"Vzz_1e21_V_per_m2": 19.9, "asymmetry": 0.0, "isotope": "155Gd", "quadrupole_coupling_size_MHz": 611, "highest_NQR_line_MHz": 306}, "Y": {"Vzz_1e21_V_per_m2": 10.6, "asymmetry": 0.0}, "O1": {"Vzz_1e21_V_per_m2": -0.013, "asymmetry": 0.0, "Vzz_axis": "along c", "isotope": "17O", "quadrupole_coupling_size_MHz": 0.008, "highest_NQR_line_MHz": 0.0024}, "O2": {"Vzz_1e21_V_per_m2": 0.32, "asymmetry": 0.04, "Vzz_axis": "along c", "isotope": "17O", "quadrupole_coupling_size_MHz": 0.199, "highest_NQR_line_MHz": 0.06}}}, "structure": {"cell": {"a": 3.561, "c": 13.677}, "sites": [["Cs", "2d", "1/3", "2/3", 0.2511], ["Gd", "1a", 0, 0, 0], ["Y", "1b", 0, 0, 0.5], ["O", "2d", "1/3", "2/3", 0.5815], ["O", "2d", "1/3", "2/3", 0.9158]], "relaxed_in": "r²SCAN", "starting_structure": "a calculated one from the Open Quantum Materials Database"}, "ground_state": {"method": "r²SCAN", "program": "dft", "energy_above_hull_meV_per_atom": 2, "magnetic_order": "antiferromagnetic"}, "notes_on_the_results": {"notes": ["By Löwdin's projections, O1's p orbital along the axis of Vzz holds 1.66 electrons, and the two across it 1.67 each on average; O2's p orbital along the axis of Vzz holds 1.64 electrons, and the two across it 1.66 each on average. These counts move charge from anions to cations, so they compare only between sites with like neighbours, and to about 0.03 electron. In our tests an imbalance of under 0.2 electron followed the gradient poorly."]}, "run_times": {"this_property": ["r²SCAN single point with electric field gradients (16 atoms, 144 k-points, spin-polarised): 34 s on 16 vCPUs (Intel Xeon).", "r²SCAN single point (16 atoms, 144 k-points, spin-polarised): 80 s on 16 vCPUs (Intel Xeon).", "Together these used 30 vCPU-minutes."]}}